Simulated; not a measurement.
{"formula": "Sr2Si2Se5", "space_group": "P2_1/c", "property": "point defect", "of": {"defect": "Sr vacancy", "site": ["Sr", "4e", 0.0165, 0.1614, 0.4681]}, "method": {"name": "r²SCAN+rVV10 supercell at one k-point, searched from several starting structures in PBEsol, corrected for its size, and set against HSE06's band edges", "program": "VASP 6.6.1, with our DFT code for the band edges and the permittivity, and pydefect 0.10.1 for the correction"}, "notes": ["Charges from +2 to −2 were calculated, in a supercell of 72 atoms whose images lie 12.0 Å apart. There, at one mean-value k-point, away from Γ, VASP relaxed 16 defect structures with PBEsol, and then, with r²SCAN+rVV10, the best at each charge that the defect held. A relaxation stops, often at its first step in the second functional, once it is predicted to gain under 4 meV more in the first or 8 meV in the second, and that gain is counted. One that runs out of steps may have up to 50 meV left. The size correction (after Kumagai and Oba) uses a static permittivity of 10.3 to 12.6 by axis. Of two sites it is on the one that is lowest at a charge of 0, by 0.14 eV in PBEsol. Its other charges were started only there, and on another site its levels may differ.", "Two or more of the vacancy's holes can bond the anions around it in many ways, and the search began from few of those. In our tests on cations' vacancies a wider one lowered some states by over 1 eV, and changed the stable charges of 25 of 38, mostly by adding a positive one low in the gap. So at the charges that hold that many holes the energy may be too high, and a stable charge or a level may be missing or wrong.", "The remaining notes are on the crystal's structure and ground state.", "The gap in r²SCAN+rVV10 is typically 20 to 30% too narrow, by our tests."], "caution": "Some of these results are doubtful; see the notes after them.", "structure": {"cell": {"a": 8.367, "b": 12.18, "c": 12.033, "beta": 130.97}, "sites": [["Sr", "4e", 0.0165, 0.1614, 0.4681], ["Sr", "4e", 0.4546, 0.6987, 0.521], ["Si", "4e", 0.161, 0.0507, 0.1583], ["Si", "4e", 0.49, 0.0174, 0.6911], ["Se", "4e", 0.0735, 0.2001, 0.2193], ["Se", "4e", 0.0937, 0.0845, 0.9386], ["Se", "4e", 0.2602, 0.5557, 0.9646], ["Se", "4e", 0.3311, 0.5086, 0.2872], ["Se", "4e", 0.4732, 0.7055, 0.7935]], "relaxed_in": "r²SCAN+rVV10", "starting_structure": "a guess, made by putting other elements into another crystal's structure, and relaxing or resizing it with learned potentials"}, "values": {"host_band_gap_eV": 2.85, "stable_charges": [2, 1, 0, -2], "further_charges_may_be_stable": true, "transition_levels": [{"charges": "+2/+1", "above_valence_band_eV": 0.45, "below_conduction_band_eV": 2.4}, {"charges": "+1/0", "above_valence_band_eV": 0.61, "below_conduction_band_eV": 2.23}, {"charges": "0/-2", "above_valence_band_eV": 0.7, "below_conduction_band_eV": 2.15}], "formation_energy_with_fermi_level_at_valence_band_top_eV": {"+2": 1.15, "+1": 1.6, "0": 2.22, "-2": 3.62}, "formation_energy_with_fermi_level_in_mid_gap_eV": 0.78, "growth_for_these_energies": {"favours_the_defect": "most", "chemical_potentials_from_elements_at_0_K_eV": {"Sr": -4.25}, "in_equilibrium_with": ["solid SiSe₂ (structure by analogy)", "solid Sr₂SiSe₄ from our own calculations"]}, "opposite_growth": {"chemical_potentials_from_elements_at_0_K_eV": {"Sr": -3.94}, "in_equilibrium_with": ["elemental Si", "solid Sr₂SiSe₄ from our own calculations"], "adds_to_formation_energy_eV": 0.31}, "unpaired_electrons": {"+2": 0, "+1": 1, "0": 0, "-2": 0}, "capture_of_a_carrier": {"charge_before": 1, "captures": "electron", "zero_phonon_line_eV": 2.23, "relaxation_energy_eV": 0.67, "mean_phonon_energy_meV": 20, "huang_rhys_factor": 33.2, "classical_barrier_to_nonradiative_capture_eV": 0.92, "emission_peak_if_radiative_eV": 1.57, "emission_width_at_300_K_eV": 0.45}}, "ground_state": {"method": "r²SCAN+rVV10", "program": "our DFT code", "energy_above_hull_meV_per_atom": 0, "magnetic_order": "none"}, "notes_on_the_results": {"notes": ["Aligned by the mean electrostatic potential, HSE06's valence-band top lies 0.31 eV below r²SCAN+rVV10's, and its conduction-band bottom 0.19 eV above r²SCAN+rVV10's, whose gap is 2.35 eV with the supercell's settings. Unless it is said below, a deep level stays put while those edges move, so its depth changes by that edge's shift.", "The level (0/−2) is where those two charges cross, but the charge −1 may be stable between them, since its hole might trap itself in so polar a crystal, and no distortion that would trap it was calculated. The charge of 0 may not be stable at all, since the state at a charge of −1 may lie lower.", "At a charge of 0, one Se atom nearby moves 1.5 Å towards the site, and then has 1 Se at 2.39 Å, and 4 atoms have between them formed 1 Se–Se bond of 2.39 Å and 1 Se–Si bond of 2.39 Å. At a charge of +1, with one unpaired electron and 69% of the atoms' spin on two Se, one Se atom nearby moves 1.8 Å towards the site, and then has 2 Se at 2.44 to 2.84 Å, and 5 atoms have between them formed 1 Se–Si bond of 2.38 Å and 2 Se–Se bonds of 2.44 to 2.84 Å. At a charge of +2, one Se atom nearby moves 2.0 Å towards the site, and then has 3 Se at 2.42 to 2.95 Å, and 5 atoms have between them formed 1 Se–Si bond of 2.37 Å and 2 Se–Se bonds of 2.42 to 2.64 Å. At a charge of −2, its 9 nearest Se (at first 3.11 to 3.56 Å away) move by up to 0.1 Å outwards and 0.1 Å inwards, and its nearest Si (at first 3.47 Å away) moves about 0.05 Å inwards.", "At a charge of +1 the defect can capture an electron from the conduction-band bottom, which frees 2.23 eV. The atoms then move, by 8.1 amu^½ Å in mass-weighted distance, and give 0.67 eV to phonons, so the emission peaks at 1.57 eV. Of that relaxation, 0.12 eV is the correction for the cell's size, mostly for the ions' polarisation beyond it. The motion and its forces are only those within the cell. By the forces that set off that motion, the phonons' mean energy is 20 meV, and so the Huang–Rhys factor is 33. That makes the band 0.27 eV wide at half its height in the cold, and 0.45 eV at 300 K. The two states' parabolas cross 0.92 eV up, which is the classical barrier to capture without light. Any error in HSE06's gap passes into these energies. Stiff modes rule the phonons' mean energy, so the Huang–Rhys factor is a lower bound. The electron is taken from its band's edge, though by this method it first traps itself in this crystal, by perhaps 0.22 eV, which would lower the zero-phonon line by as much. In our tests in GaN, this method's emission peaks were 0.15 to 0.9 eV too low.", "These further numbers aren't settled. A state at a charge of −1 isn't counted, since a carrier might trap itself more deeply. If it is counted, then by r²SCAN+rVV10's own states, at +2, +1, 0, −1 and −2, the metastable (−1/−2) lies 0.48 eV above the valence-band top. A carrier in a wide orbital is counted from its band edge there, and moves with it from r²SCAN to HSE06. The energy of so spread a hole depends on the cell. At its one k-point, the perfect crystal's highest filled level lies 0.07 eV below the valence-band top.", "With the Fermi level less than 1.04 eV below the conduction-band bottom its energy is below zero, so it would form until it had pushed the Fermi level back.", "The charge +1 is stable by only 0.08 eV, which is within this method's error, so it may not be stable at all. Only the nearest neighbours are listed, so longer bonds may be left out. HSE06 often makes so wide a gap too narrow, by a few tenths of an eV or, in the widest, by over 2 eV, so levels may lie further from one edge or both than is given, and one just inside the true gap may be missed. The edges' error also passes into the formation energies of charged states, and of those with a shallow or localised carrier."], "on_the_method": {"known_error": "This sort of defect wasn't checked systematically, but donors' levels deeper than 0.1 eV were 0.4 eV from measured ones on average, and anion vacancies' 0.6 eV; formation energies were 0.5 eV off for Schottky and Frenkel pairs, nearly all in halides, and a like calculation of neutral oxygen vacancies was 0.8 eV off."}}, "run_times": {"this_property": ["Our DFT code, r²SCAN single point (36 atoms, 12 k-points): 27 s on 4 vCPUs (AMD EPYC).", "Our DFT code, r²SCAN single point (36 atoms, 54 k-points): 24 s on 16 vCPUs (AMD EPYC).", "Our DFT code, r²SCAN single point with band energies, 4 runs (36 atoms): from 17 s (12 k-points, bands at 15 k-points) to 50 s (12 k-points, bands at 55 k-points) on 16 vCPUs, summing to 2.3 min.", "Our DFT code, HSE06 single point with band energies (36 atoms, 8 k-points, bands at 6 k-points): 12 min on 32 vCPUs (Intel Xeon).", "Our DFT code, r²SCAN DFPT Γ-point phonons, permittivity and Born charges with their ground state (36 atoms, 24 k-points, further k-points of its own for the field's response): 7.5 min on 16 vCPUs (Intel Xeon).", "pydefect, finite-size charge corrections, 17 runs: 2 s each on 4 vCPUs, summing to 34 s.", "Its runs, timed or not, include those on the perfect crystal, and any on an element, but not those behind its hull of competing phases."]}}